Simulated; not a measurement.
{"formula": "Fe3Pt2", "space_group": "I4/mmm", "property": "magnetic moments under pressure", "method": {"name": "r²SCAN, from cells of slightly less and more volume with the shape and atoms relaxed, at 0 K", "program": "dft", "known_error": "In our tests of r²SCAN on three strongly magnetic metals, the net moment's fall with pressure was within 12% of the measured one in two of them, but three times too small in YFe₂, and in 29 crystals whose d ln m/d ln V was 1 or more, another meta-GGA found no magnetic order in half, and typically differed by a factor of two in the rest."}, "notes": ["The values leave out spin–orbit coupling.", "The remaining notes are on the crystal's structure and ground state.", "r²SCAN puts the magnetic metals Cr, Fe and Co too low in energy beside many of their compounds, so one that has been made can seem unstable, most of all where that element is among its competing phases.", "r²SCAN can give a metal moments that are too large, or that the real one lacks, and can choose the wrong order."], "caution": "Some of these results are doubtful; see the notes after them.", "values": {"log_moment_slope_with_log_volume": 0.37, "hydrostatic_bulk_modulus_GPa": 206}, "structure": {"cell": {"a": 2.747, "c": 18.068}, "sites": [["Fe", "2a", 0, 0, 0], ["Fe", "4e", 0, 0, 0.2039], ["Pt", "4e", 0, 0, 0.3954]], "relaxed_in": "r²SCAN", "starting_structure": "a calculated one from the Alexandria database"}, "ground_state": {"method": "r²SCAN", "program": "dft", "energy_above_hull_meV_per_atom": 26, "magnetic_order": "ferromagnetic"}, "notes_on_the_results": {"notes": ["With 2% less and more volume (steps of 0.02 in ln V), and the shape and atoms relaxed, in the same magnetic order, the pressure changes by +4.31 and −3.95 GPa, which is a bulk modulus of 206 GPa. Each 1% of volume changes a by 0.33% and c by 0.34%.", "The integral of the spin density's size, which is 2.20 μB per atom, changes by −0.79% when squeezed and by +0.71% when stretched, so d ln m/d ln V is 0.37. The net moment changes by −0.063 and +0.051 μB per formula unit.", "Its elastic constants didn't settle whether the structure is mechanically stable, and these results are for it with its symmetry kept.", "The remaining notes are on the crystal's structure and ground state.", "Another structure of this formula, one built by analogy with a form of Fe₃Ni₂, in space group P4/mmm, lies 10 meV per atom below the crystal."]}, "run_times": {"this_property": ["r²SCAN relaxation in a fixed cell, 7 runs (5 atoms, 1,323 k-points, spin-polarised): from 11 s (1 step) to 16 s (2 steps) on 16 vCPUs (AMD EPYC), summing to 91 s."]}}